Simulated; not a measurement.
{"formula": "HgZn3Se4", "space_group": "Pmn2_1", "property": "relaxed structure and formation energy", "method": {"name": "r²SCAN+rVV10", "program": "dft", "known_error": "On compounds with a large volume per atom in our tests, it missed measured formation enthalpies by 0.06 eV per atom and volumes by 1.7% on average. Its competing phases and elements may have used one too. Put on one zero, their energies agreed within 0.13 meV per atom in nine of ten, but about one magnetic run in fifty ended in another state."}, "notes": ["A learned potential took the relaxation's first steps, and DFT finished it. No distortion of lower symmetry was looked for, except any that an order of spins or orbitals brings, so the crystal may be unstable against one.", "The values with spin–orbit coupling rest on a further run, with no atom moved. All the others leave it out.", "The hull is built from a list of measured and predicted phases of these elements, in the same method. Most of those were relaxed by a learned potential and then loosely by DFT, which in a few left the potential's cell as it was.", "A label such as Zn1 counts that element's sites, in the structure's order.", "The formation energy is relative to solid Hg, hcp Zn and trigonal Se.", "Without spin–orbit coupling, a narrow gap in r²SCAN+rVV10 of a compound of Sb, Te, Hg or Tl can be too wide as well as too narrow."], "structure": {"cell": {"a": 8.127, "b": 7.031, "c": 6.69}, "sites": [["Hg", "2a", 0, 0.1651, 0], ["Zn", "2a", 0, 0.8261, 0.4948], ["Zn", "4b", 0.2495, 0.3357, 0.4927], ["Se", "2a", 0, 0.161, 0.3953], ["Se", "2a", 0, 0.8109, 0.86], ["Se", "4b", 0.2364, 0.6579, 0.3583]], "relaxed_in": "r²SCAN+rVV10", "before_relaxation": {"source": "a calculated one from the Alexandria database", "space_group": "Pmn2_1", "cell": {"a": 8.276, "b": 7.164, "c": 6.799}, "sites": [["Hg", "2a", 0, 0.1648, 0], ["Zn", "2a", 0, 0.8267, 0.4966], ["Zn", "4b", 0.2493, 0.336, 0.4944], ["Se", "2a", 0, 0.1614, 0.3966], ["Se", "2a", 0, 0.8107, 0.8625], ["Se", "4b", 0.2362, 0.6581, 0.3608]]}}, "values": {"formation_energy_eV_per_atom": -0.67, "energy_above_hull_meV_per_atom": 15, "cohesive_energy_eV_per_atom": 2.74, "band_gap_eV": 1.12, "gap_is_direct": true, "least_direct_gap_eV": 1.12, "density_g_per_cm3": 6.19, "volume_Å3_per_atom": 23.89, "magnetic_order": "none", "formation_energy_with_spin_orbit_eV_per_atom": -0.672, "band_gap_with_spin_orbit_eV": 1.02, "least_direct_gap_with_spin_orbit_eV": 1.02, "dimensions_of_bonding": 3, "is_polar": true, "nearest_neighbours_Å": {"Zn–Se": 2.43, "Hg–Se": 2.64}, "neighbours": {"Hg": "4 Se (1 at 2.64, 2 at 2.65 and 1 at 2.66 Å) [HgSe₄ tetrahedron]", "Zn1": "4 Se (2 at 2.43 and 2 at 2.45 Å) [ZnSe₄ tetrahedron, angles 104 to 111°]", "Zn2": "4 Se (1 at 2.44, 2 at 2.45 and 1 at 2.46 Å) [ZnSe₄ tetrahedron]", "Se1": "3 Zn (1 at 2.45 and 2 at 2.46 Å) and 1 Hg at 2.64 Å", "Se2": "3 Zn at 2.45 Å and 1 Hg at 2.66 Å", "Se3": "3 Zn (1 at 2.43, 1 at 2.44 and 1 at 2.45 Å) and 1 Hg at 2.65 Å"}, "lowest_mixture_of_other_formulas": [{"formula": "ZnSe", "space_group": "F-43m", "share_of_atoms": 0.75, "formation_energy_eV_per_atom": -0.828, "structure_is_from": "the Materials Project"}, {"formula": "HgSe", "space_group": "P3_221", "share_of_atoms": 0.25, "formation_energy_eV_per_atom": -0.254, "structure_is_from": "the Materials Project"}], "energy_above_that_mixture_meV_per_atom": 15}, "notes_on_the_results": {"notes": ["Through its 4 Se, Hg shares corners with 12 Zn. Through its 4 Se, each Zn shares corners with 4 Hg and 8 Zn (Zn–Se–Zn 110 to 114°).", "The HgSe in the mixture lies 24 meV per atom below its usual form, which is in space group F-43m (COD 9000047).", "Another structure of this formula, one built by analogy in space group P-43m, lies 5 meV per atom above the crystal, which counts as a tie, and has nearly the same volume.", "No moments survive from a start with parallel spins.", "The band gap is direct, at Γ."]}, "run_times": {"relaxation_and_ground_state": ["The learned potential PET-MAD, first guess at the structure, which DFT may not use (16 atoms): 11 s on 4 vCPUs (AMD EPYC).", "r²SCAN+rVV10 single point, 3 runs (16 atoms): from 31 s (36 k-points, spin-polarised) to 64 s (96 k-points) on 4 vCPUs, summing to 2.4 min.", "r²SCAN+rVV10 relaxation (16 atoms, 36 k-points, 5 steps): 30 s on 4 vCPUs (AMD EPYC 9R45).", "r²SCAN+rVV10 single point with band energies (16 atoms, 36 k-points, bands at 72 k-points): 13 s on 16 vCPUs (AMD EPYC).", "r²SCAN+rVV10 single point with band energies (16 atoms, 36 k-points, bands at 5 k-points): 42 s on 4 vCPUs (Intel Xeon Platinum 8488C).", "r²SCAN+rVV10+SOC single point with band energies (16 atoms, 3×3×3 k-mesh, bands at 11 k-points): 20 s on 16 vCPUs (AMD EPYC).", "Together these used 24 vCPU-minutes."]}}